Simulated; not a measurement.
{"formula": "U2Fe3Ge", "space_group": "P6_3/mmc", "property": "magnetic ordering temperature, exchange couplings and magnons", "method": {"name": "r²SCAN linear response, with a classical Monte Carlo", "program": "The DFT code and UppASD 6.0.2"}, "notes": ["The spins are turned slightly, with all the electrons free to relax, and the energy is mapped on E = −Σ J e·e over pairs of unit vectors, so a positive J favours parallel spins.", "The response is on a k-mesh of 600 points, with 132 empty bands and a smearing of 0.1 eV.", "The Curie–Weiss temperature is much rougher than an ordering temperature, and can have the wrong sign where couplings compete.", "The remaining notes are on the crystal's structure and ground state.", "r²SCAN puts the magnetic metals Cr, Fe and Co too low in energy beside many of their compounds, so one that has been made can seem unstable, most of all where that element is among its competing phases.", "A partly filled 5f shell has several states in r²SCAN, and a calculation can end in one that is up to 0.1 eV per atom above the lowest, with another gap and another ranking of the magnetic orders. In our tests, r²SCAN's volumes for metals with moments on uranium ran from 4% too small to 7% too large.", "DFT can miss strong correlation in the 5f bands of uranium, so the real states at the Fermi level may be quite different.", "r²SCAN can give a metal moments that are too large, or that the real one lacks, and can choose the wrong order."], "caution": "Some of these results are doubtful; see the notes after them.", "structure": {"cell": {"a": 5.193, "c": 8.04}, "sites": [["U", "4f", "1/3", "2/3", 0.0836], ["Fe", "6h", 0.8282, 0.6564, 0.25], ["Ge", "2a", 0, 0, 0]], "relaxed_in": "r²SCAN", "starting_structure": "a calculated one from the Materials Project"}, "values": {"curie_temperature_K": null}, "measured": ["The measured magnetic order of its U atoms is ferromagnetic, by magnetisation measurements, on a single crystal (Lin et al., arXiv:2405.12905, 2024).", "A real order can be non-collinear, or repeat over a longer distance than any of the few arrangements that are calculated."], "ground_state": {"method": "r²SCAN", "program": "dft", "energy_above_hull_meV_per_atom": 11, "magnetic_order": "ferrimagnetic"}, "notes_on_the_results": {"notes": ["Because of the f moments of U, none of the figures below is given as a value.", "In this calculation it is a metal. Its spins are U 2.11 and Fe 2.07 μB, with what they induce around them. Spin–orbit coupling is left out, and the functional describes the f moments of U badly, so what follows may be far from the truth.", "The chief couplings in meV, each with the first atom's number of such neighbours and how their spins lie: Fe–Fe +34.2 (2 at 2.52 Å, parallel), +24.9 (2 at 2.68 Å, parallel), −13.5 (4 at 4.31 Å, parallel); U–U +91.1 (1 at 2.68 Å, parallel), +3.0 (3 at 3.29 Å, parallel); U–Fe −41.6 (6 at 2.92 Å, opposed), −26.9 (3 at 3.05 Å, opposed). They are chosen by strength, number and nearness, and the strongest left out is Fe–Fe −7.1 (2 at 5.19 Å, parallel), +3.8 (4 at 5.19 Å, parallel).", "All of one atom's couplings add up to: U +419, Fe +279 meV. In such a sum each counts as positive where it favours this order. The model fades them out between 7 and 14 Å, and each sum is of the faded ones, though the chief couplings are given whole. In the model, parallel spins lie 222 meV per spin above this order, with the structure held.", "In the model this order is stable against every small turn, so no spiral, canting or other order lies lower.", "In a classical Monte Carlo (UppASD) it orders at 915 K, against 1340 K in mean field. The Curie–Weiss temperature is −421 K. In a ferrimagnet the Curie–Weiss temperature describes only the susceptibility far above the transition, and says little about the transition itself.", "Magnons, by UppASD's linear spin-wave theory without anisotropy: their band is 502 meV wide, and the stiffness D of ħω = Dq² is 1660 meV Å², the geometric mean of three principal values that run from 1100 to 2000. That is an exchange stiffness A of 14 pJ/m. The higher magnons would be broadened by the electrons' spin flips.", "The remaining notes are on the crystal's structure and ground state.", "The ground state's moments on uranium are the spins alone, without the orbital moments that spin–orbit coupling brings. The real moments on uranium, and their order, may be quite different, and in many such metals they vanish."]}, "run_times": {"this_property": ["r²SCAN single point (12 atoms, 108 k-points, spin-polarised, light settings): 43 s on 4 vCPUs (AMD EPYC).", "r²SCAN single point with exchange couplings (12 atoms, 600 k-points, spin-polarised): 71 min on 16 vCPUs (AMD EPYC).", "UppASD, classical Heisenberg Monte Carlo temperature scan with the model's ground state and spin waves (10 spins and 3,150 couplings per cell, supercells of some thousands of spins): 35 s on 16 vCPUs (AMD EPYC).", "Together these used 19 vCPU-hours."]}}